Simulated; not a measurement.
{"film": "amorphous InGaZnO₄ of low density (5.24 g/cm³)", "defect": "one H in an oxygen vacancy", "method": "Plane-wave PAW DFT in VASP 6.6.1, with the potentials In_d, Ga_d_GW, Zn, O and H, at 450 eV, in a periodic amorphous cell of about 72 metal atoms, made self-consistent at the one k-point (¼, ¼, ¼). Each run begins with a rough one in PBEsol, which in a charged cell gives a BRMIX warning, as it starts from neutral atoms. Every run is a single point at a structure that r²SCAN relaxed in our DFT code, in a cell that a learned potential had quenched. A defect's structure is a minimum from a search about one site. It needn't be the lowest there, nor its charge the stable one. The cell has one defect for about 100 O, and a uniform background cancels any charge. Its O are matched to the perfect film's by the least movement, which also names any vacant site, and a distance from the defect is from the nearest of that site and its H. r²SCAN and LAK are meta-GGAs, and HSE06 is a screened hybrid. A quadrupole coupling, as NMR sees it, is C_Q = eQV_zz/h, where V_zz is the largest principal value in size of the electric field gradient at the nucleus, with the atoms at rest and no spin. η is that tensor's asymmetry, from 0 to 1, and near 1 the sign of C_Q means little. Q is 2.85783 for ²H, −25.58 for ¹⁷O, 772 for ¹¹⁵In, 107 for ⁷¹Ga and 122 for ⁶⁷Zn, in mb (Pyykkö, Mol. Phys. 116, 1328, 2018), the last good to 8%. The cores are frozen, so their polarisation is left out. The atoms described are any H, any hydroxyl's O, the nearest metal to any H on metal and, where electrons are trapped, the nearby metal or pair of metals whose spheres gain most s electrons in r²SCAN. Beside an H, those must also match the metals that hold the electrons in our DFT code. If that leaves no O or no metal, the most changed one is added, which is that within 4 Å whose 1s level the defect moves most, up or down. In, Ga and Zn count as bonded to O within 2.65, 2.35 and 2.5 Å, and to H within 2.45, 2.2 and 2.25, and H to O within 1.3.", "film's_making": "The film is modelled by 8 cubic, periodic and stoichiometric cells of 168 atoms, with no surface and no hydrogen of their own. A learned potential cooled each from a melt, at 10 K/ps from 1,900 to 700 K, in a swollen box that it then released, which left it less dense, with wider voids. r²SCAN relaxed the cells to zero pressure, though a cube keeps a shear stress of about 1 GPa, and aged them: it put a vacancy (neutral, and +2) or a proton at each O, or a hydride beside each metal atom, relaxed, undid that and relaxed again, and kept any form that was over 0.04 eV lower with no O–O or metal–metal bond. A wider search can still find lower ones. A sputtered or ALD film isn't made so, and its structure may differ.", "known_errors": "Against PySCF's r²SCAN with all electrons in 11 small molecules, the gradients at In, Ga and Zn were on average 10 to 12% too small with the usual potentials, and 2 to 4% with semicore ones, which free the next s and p shells. With either they were about 4% too small at O, and 3% too large at H. In four cells of amorphous InGaZnO₄, semicore potentials raised In's by 10%, Ga's by 9% and Zn's by 4%. No value here is corrected for that. In five defects' cells with the usual potentials, a cutoff of 600 eV or four k-points moved an element's in r²SCAN by under 1% on average. No larger cell was tried, and no second code has repeated a film.", "lab_check": "Against seven measured couplings of Zn, Ga and O in crystalline oxides and hydroxides, r²SCAN's median miss was 20%, which misses our bar of 15%, LAK's 20% and HSE06's 18%. r²SCAN's were 20 to 26% too small at three Ga, 43% at the one Zn, and up to 17% too large at three O. With semicore potentials, which we tried afterwards, its median miss was 18%. We found none at In or H, or in a film.", "series": "Quadrupole couplings: single H atoms in oxygen vacancies in amorphous InGaZnO₄ of low density (5.24 g/cm³)", "cell": {"name": "cell 1, site 128", "atoms_with_no_defect": "In24 Ga24 Zn24 O96", "side_Å": 13.43, "film's_density_g/cm³": 5.24}, "charge": "−1", "hydrogen_is": "H on metal", "metals_about_the_vacant_site_in_the_perfect_film": "GaZn2", "atoms_within_4_Å_of_the_defect_or_described_below,_by_their_numbers_in_this_cell,_xyz_in_Å": "the vacant site: -1.07 -1.11 0.97; H 167: 0.00 0.00 0.00; Zn 55: -1.32 -1.09 -0.35; Zn 70: -0.84 -2.31 1.99; Ga 46: -1.57 0.21 1.85; In 15: 1.71 -0.47 -0.21; O 129: 1.00 -0.79 -2.17; O 98: -0.02 1.18 2.27; O 83: -0.95 -2.88 -1.05; O 152: -2.57 1.16 0.56; O 138: -2.10 -0.25 -1.91; O 94: 1.00 2.60 -0.69; O 78: 2.49 -0.42 1.73; O 86: 1.12 -2.98 2.16; O 131: -1.20 -2.16 3.98; Zn 64: 0.44 2.87 1.35; O 92: -1.32 -4.25 1.68; O 126: -2.62 0.42 3.35; Ga 27: 0.64 -2.60 -1.88; O 103: 1.97 -2.59 -0.58; O 117: 3.27 0.89 -0.52; Ga 31: -0.63 3.09 -1.45; Zn 50: -2.05 -4.24 -0.23; Ga 42: 1.65 0.80 3.02; Ga 29: -1.32 0.43 -3.40; O 81: -1.20 3.58 0.41; Ga 35: 2.61 2.33 -1.49; O 127: -0.22 2.01 -3.31; O 150: 2.49 2.33 2.01", "about_this_form": ["A wider search in r²SCAN has since found a lower form at this site and charge.", "Its H is bonded as at charge +1, and metals nearby trap the two further electrons. Except in Ga-rich films with no In, such forms nearly always lie over their site's form at +1 in HSE06, even with the Fermi level at the conduction edge."], "nuclei": [{"nucleus": "²H of atom 167", "is": "an H on metal", "neighbours_(and_how_many_O_each_metal_has)": "Zn at 1.75 Å (2 O), In at 1.78 Å (4 O); nearest O at 2.52 and 2.56 Å", "C_Q_MHz": {"r²SCAN": 0.061, "LAK": 0.063, "HSE06": 0.063}, "η": {"r²SCAN": 0.39, "LAK": 0.4, "HSE06": 0.4}}, {"nucleus": "¹⁷O of atom 129", "is": "the most changed O within 4 Å", "neighbours_(and_how_many_O_each_metal_has)": "Ga at 1.87 Å (4 O), In at 2.04 Å (5 O), In at 2.11 Å (4 O)", "from_the_defect_Å": 2.51, "in_the_perfect_film": "Ga at 1.93 Å (4 O), In at 2.10 Å (5 O), In at 2.23 Å (6 O), Zn at 2.39 Å (4 O)", "moved_from_there_Å": 0.38, "in_the_perfect_film_in_r²SCAN": {"C_Q_MHz": 2.63, "η": 0.61}, "C_Q_MHz": {"r²SCAN": 4.48, "LAK": 4.16, "HSE06": 4.68}, "η": {"r²SCAN": 0.8, "LAK": 0.85, "HSE06": 0.78}}, {"nucleus": "⁶⁷Zn of atom 55", "is": "the nearest metal to an H on metal", "neighbours": "O at 1.94 and 1.96 Å; H at 1.75 Å; nearest metal Ga at 2.56 Å", "from_the_defect_Å": 1.34, "in_the_perfect_film": "O at 1.86, 1.87, 1.96 and 2.39 Å; nearest metal Ga at 2.71 Å", "moved_from_there_Å": 0.54, "in_the_perfect_film_in_r²SCAN": {"C_Q_MHz": 41.1, "η": 0.64}, "C_Q_MHz": {"r²SCAN": 23.4, "LAK": 23.7, "HSE06": 23.8}, "η": {"r²SCAN": 0.26, "LAK": 0.29, "HSE06": 0.3}}, {"nucleus": "⁷¹Ga of atom 46", "is": "a metal with a share of the trapped electrons", "neighbours": "O at 1.84, 1.88 and 1.89 Å; nearest metal Zn at 2.56 Å", "from_the_defect_Å": 1.67, "in_the_perfect_film": "O at 1.82, 1.83, 1.83 and 1.85 Å; nearest metal Zn at 3.09 Å", "moved_from_there_Å": 0.23, "s_electrons_gained_in_r²SCAN": 0.06, "in_the_perfect_film_in_r²SCAN": {"C_Q_MHz": 12.2, "η": 0.57}, "C_Q_MHz": {"r²SCAN": -8.0, "LAK": -8.6, "HSE06": -8.6}, "η": {"r²SCAN": 0.56, "LAK": 0.5, "HSE06": 0.54}}, {"nucleus": "⁶⁷Zn of atom 70", "is": "a metal with a share of the trapped electrons", "neighbours": "O at 2.02, 2.03 and 2.07 Å; nearest metal Ga at 2.63 Å", "from_the_defect_Å": 1.59, "in_the_perfect_film": "O at 1.88, 1.97, 1.98 and 2.02 Å; nearest metal Ga at 2.98 Å", "moved_from_there_Å": 0.4, "s_electrons_gained_in_r²SCAN": 0.05, "in_the_perfect_film_in_r²SCAN": {"C_Q_MHz": -18.9, "η": 0.13}, "C_Q_MHz": {"r²SCAN": -14.5, "LAK": -15.6, "HSE06": -15.9}, "η": {"r²SCAN": 0.48, "LAK": 0.46, "HSE06": 0.47}}], "other_atoms_within_4_Å": {"columns": "the atom (and its neighbours), its distance from the defect in Å, C_Q in MHz in the perfect film in r²SCAN, the same here in r²SCAN, LAK and HSE06, and η here in r²SCAN", "rows": ["In 15 (4 O and 1 H, was 5 O) 1.78 -209 207 206 216 0.95", "O 98 (Ga2Zn) 2.56 5.13 5.39 5.04 5.53 0.58", "O 83 (GaZn2) 2.68 4.73 5.41 5.02 5.57 0.62", "O 152 (InGa2) 2.76 5.49 5.81 5.45 6.01 0.71", "O 138 (InGaZn) 2.85 4.75 5.38 4.97 5.56 0.61", "O 94 (Ga2Zn) 2.87 5.39 5.14 4.74 5.31 0.79", "O 78 (InGa2Zn) 3.06 3.92 2.85 2.68 2.98 0.07", "O 86 (Ga2Zn) 3.11 3.89 3.67 3.42 3.87 0.43", "O 131 (InGaZn) 3.19 5.23 4.88 4.58 5.06 0.30", "Zn 64 (5 O) 3.21 -10.8 -11.7 -12.1 -12.2 0.28", "O 92 (GaZn3) 3.22 1.92 -1.92 -1.88 -1.98 0.91", "O 126 (In2Ga) 3.24 4.71 4.72 4.16 5.03 0.28", "Ga 27 (4 O) 3.27 22.2 16.6 16.9 17.4 0.69", "O 103 (InGa2) 3.30 4.62 4.42 4.12 4.59 0.64", "O 117 (InGaZn2) 3.43 3.03 2.53 2.37 2.67 0.57", "Ga 31 (5 O, was 4 O) 3.47 -22.0 -19.8 -19.9 -20.5 0.61", "Zn 50 (4 O) 3.49 -16.7 -16.7 -16.9 -17.4 0.50", "Ga 42 (5 O) 3.53 8.4 -11.5 -11.5 -11.7 0.86", "Ga 29 (4 O) 3.67 14.0 14.0 14.0 14.5 0.91", "O 81 (InGa2Zn) 3.80 -1.79 -1.84 -1.75 -1.89 0.46", "Ga 35 (4 O) 3.80 19.5 -19.7 -19.7 -20.7 0.76", "O 127 (In2Ga2, was In2Ga) 3.88 -2.93 3.64 3.48 3.72 0.65", "O 150 (InGaZn2) 3.95 -4.29 -3.79 -3.58 -4.01 0.54"]}, "run_times": ["r²SCAN ground state, with core levels and field gradients, in VASP, 2 runs (168 atoms): 1,159 to 1,399 s each on 16 vCPUs (AMD EPYC).", "LAK ground state, with core levels and field gradients, in VASP (168 atoms): 648 s on 16 vCPUs (AMD EPYC).", "HSE06 ground state, with core levels and field gradients, in VASP (168 atoms): 3,001 s on 16 vCPUs (AMD EPYC)."]}